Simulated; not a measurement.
{"formula": "Li3B7O12", "space_group": "P-1", "property": "effective masses", "method": {"name": "r²SCAN without spin–orbit coupling or phonons, as the bare bands' conductivity masses, averaged over each edge's carriers at 300 K", "program": "The DFT code and BoltzTraP2 26.3.1"}, "notes": ["A carrier's mass is the harmonic mean over directions.", "The distance to the next band is the least at one k-point, among the states within 0.1 eV of the edge.", "Values are capped at 50 mₑ. A heavier mass is only rough, and the interpolation's noise can make it far too light.", "Coordinates of k are in the reciprocal axes of the conventional cell.", "The remaining notes are on the crystal's structure and ground state.", "The gap in r²SCAN is typically 20 to 30% too narrow, by our tests."], "caution": "Some of these results are doubtful; see the notes after them.", "values": {"electron_mass_mₑ": 0.75, "electron_masses_by_direction_mₑ": {"at 6° from the normal to the ab plane": 0.6, "at 40° from the normal to the bc plane": 0.82, "at 35° from b": 0.89}, "electron_density_of_states_mass_mₑ": 0.74, "effective_density_of_conduction_states_at_300_K_per_cm3": 1.6e+19, "conduction_bottom_at": "Γ", "distance_to_the_next_conduction_band_eV": 1.03, "hole_mass_mₑ": 7.5, "hole_masses_by_direction_mₑ": {"at 44° from the normal to the ac plane": 3.4, "at 33° from a": 11, "at 47° from the normal to the ab plane": "over 50"}, "hole_density_of_states_mass_mₑ": 8.1, "effective_density_of_valence_states_at_300_K_per_cm3": 5.7e+20, "valence_top_at": "zone-boundary point k = (0, 0.5, −0.5)", "distance_to_the_next_valence_band_eV": 0.07}, "structure": {"cell": {"a": 6.492, "b": 7.845, "c": 8.52, "alpha": 91.9, "beta": 104.94, "gamma": 99.4}, "sites": [["Li", "2i", 0.0153, 0.3063, 0.1858], ["Li", "2i", 0.2181, 0.8006, 0.5301], ["Li", "2i", 0.4859, 0.9238, 0.1929], ["B", "2i", 0.0435, 0.7096, 0.1866], ["B", "2i", 0.0935, 0.0362, 0.7021], ["B", "2i", 0.2146, 0.137, 0.9944], ["B", "2i", 0.2494, 0.1322, 0.4632], ["B", "2i", 0.2665, 0.504, 0.7724], ["B", "2i", 0.3862, 0.5735, 0.2122], ["B", "2i", 0.4419, 0.275, 0.2762], ["O", "2i", 0.0358, 0.8293, 0.3176], ["O", "2i", 0.0509, 0.1364, 0.3542], ["O", "2i", 0.0594, 0.2385, 0.9742], ["O", "2i", 0.0643, 0.4676, 0.7921], ["O", "2i", 0.2253, 0.0284, 0.8687], ["O", "2i", 0.2614, 0.056, 0.6074], ["O", "2i", 0.2718, 0.7049, 0.1904], ["O", "2i", 0.3166, 0.4147, 0.2565], ["O", "2i", 0.3275, 0.6587, 0.7129], ["O", "2i", 0.3604, 0.1362, 0.1425], ["O", "2i", 0.4089, 0.3898, 0.8137], ["O", "2i", 0.4401, 0.1988, 0.4305]], "relaxed_in": "r²SCAN", "starting_structure": "a measured one from the Crystallography Open Database"}, "ground_state": {"method": "r²SCAN", "program": "dft", "energy_above_hull_meV_per_atom": 0, "magnetic_order": "none"}, "notes_on_the_results": {"notes": ["Holes, whose edge lies at the zone-boundary point k = (0, 0.5, −0.5): 3.40 mₑ at 44° from the normal to the ac plane, 10.6 at 33° from a and 71 at 47° from the normal to the ab plane, with a harmonic mean of 7.47. Their density-of-states mass, with all bands and valleys, is 8.06 mₑ. At the edge's own wavevector, the next band lies 0.35 eV lower. Among the states within 0.1 eV of the edge, that vertical distance falls to about 0.07 eV."], "on_the_method": {"known_error": "We have no test on bands as narrow as its holes', whose masses depend strongly on the functional, and whose real carriers often hop as small polarons, while in our tests the electrons' masses of 12 semiconductors were 8% off HSE06's."}}, "run_times": {"this_property": ["r²SCAN single point with band energies, 5 runs (44 atoms, 24 k-points): from 14 s (bands at 74 k-points) to 64 s (bands at 264 k-points) on 16 vCPUs, summing to 3.6 min.", "BoltzTraP2, band interpolation and Boltzmann transport (44 atoms, 5 bands, 598 irreducible k-points): 5 s on 4 vCPUs (AMD EPYC).", "Together these used 58 vCPU-minutes."]}}